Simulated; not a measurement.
{"formula": "Zr4CoAg", "space_group": "P4/mmm", "property": "plasma frequency and Fermi velocity", "method": {"name": "r²SCAN", "program": "The DFT code and BoltzTraP2 26.3.1", "known_error": "In our tests on 28 metals, its plasma frequencies missed the measured ones by 13% in the median and were mostly too high, most of all in the magnets Fe and FeSn, at 1.7 and 2.6 times the measured."}, "notes": ["BoltzTraP2 interpolated the bands from 240 irreducible k-points. The sums over the Fermi surface are at 300 K, without spin–orbit coupling. The plasma frequency is Drude's, unscreened. All electrons are taken to have one mean free path λ, which isn't calculated. Correlations that make electrons heavier are left out.", "These are the figures of the magnetic order that is given, and can change much with that order.", "The remaining notes are on the crystal's structure and ground state.", "r²SCAN puts the magnetic metals Cr, Fe and Co too low in energy beside many of their compounds, so one that has been made can seem unstable, most of all where that element is among its competing phases.", "r²SCAN can give a metal moments that are too large, or that the real one lacks, and can choose the wrong order."], "caution": "The crystal's structure or ground state is in some doubt; see the notes after the results.", "structure": {"cell": {"a": 3.226, "c": 11.518}, "sites": [["Zr", "2g", 0, 0, 0.3267], ["Zr", "2h", 0.5, 0.5, 0.1408], ["Co", "1a", 0, 0, 0], ["Ag", "1d", 0.5, 0.5, 0.5]], "relaxed_in": "r²SCAN", "starting_structure": "a calculated one, made by putting other elements into a structure from the Materials Project or the Crystallography Open Database and relaxing it with the learned potential PET-OMat"}, "values": {"plasma_frequency_eV": 3.18, "rms_fermi_velocity_1e5_m_per_s": 3.93, "resistivity_times_mean_free_path_1e-16_ohm_m2": 21.0, "lowest_plasma_frequency_eV": 1.9, "highest_plasma_frequency_eV": 3.65, "resistivity_times_mean_free_path_along_best_axis_1e-16_ohm_m2": 15.7, "resistivity_times_mean_free_path_along_worst_axis_1e-16_ohm_m2": 65.3}, "ground_state": {"method": "r²SCAN", "program": "dft", "energy_above_hull_meV_per_atom": 4, "magnetic_order": "antiferromagnetic", "kind_of_order_is_decided_in_this_method": false}, "notes_on_the_results": {"notes": ["The plasma frequency is 3.65 eV in the ab plane and 1.90 along c, with a root mean square of 3.18. On their own k-mesh, these sums have 0.50 states per eV and atom at the Fermi level.", "The resistivity times λ is 15.7 × 10⁻¹⁶ Ω m² in the ab plane and 65.3 along c, with a harmonic mean of 21.0.", "The remaining notes are on the crystal's structure and ground state.", "The magnetic order is undecided, since the lowest states are too close to rank with confidence."]}, "run_times": {"this_property": ["r²SCAN single point with band energies, 5 runs (12 atoms, 484 k-points, spin-polarised): from 34 s (bands at 49 k-points) to 1.7 min (bands at 320 k-points) on 16 vCPUs, summing to 5.3 min.", "BoltzTraP2, band interpolation and Boltzmann transport, 3 runs (12 atoms, 22 bands): from 6 s (102 irreducible k-points) to 9 s (240 irreducible k-points) on 4 vCPUs (Intel Xeon), summing to 22 s.", "Together these used 87 vCPU-minutes."]}}